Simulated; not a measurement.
{"formula": "Y6MnSi2S14", "space_group": "P3", "property": "magnetic ground state among collinear orders", "method": {"name": "r²SCAN", "program": "dft", "known_error": "On insulators without a U in our tests, it told rightly whether a magnet has a net moment or is an antiferromagnet in 124 of 135, missed measured ordered moments by 0.4 μB on average, and gave an order to 9 of 22 that really have none. Its competing phases and elements may have used one too. Put on one zero, their energies agreed within 0.13 meV per atom in nine of ten, but about one magnetic run in fifty ended in another state."}, "notes": ["The moments are spins alone, and a site's is that within a sphere whose radius is about 0.4 of its atom's shortest bond.", "A label such as S3 counts that element's sites, in the structure's order."], "caution": "Some of these results are doubtful; see the notes after them.", "structure": {"cell": {"a": 9.864, "c": 5.675}, "sites": [["Y", "3d", 0.1296, 0.3573, 0], ["Y", "3d", 0.3586, 0.229, 0.5053], ["Mn", "1a", 0, 0, 0.2815], ["Si", "1b", "1/3", "2/3", 0.4115], ["Si", "1c", "2/3", "1/3", 0.9192], ["S", "1b", "1/3", "2/3", 0.7812], ["S", "1c", "2/3", "1/3", 0.2883], ["S", "3d", 0.0909, 0.2503, 0.527], ["S", "3d", 0.1066, 0.5841, 0.2637], ["S", "3d", 0.2498, 0.1569, 0.0433], ["S", "3d", 0.5222, 0.1069, 0.77]], "relaxed_in": "r²SCAN", "starting_structure": "a calculated one from the Materials Project"}, "values": {"magnetic_order": "antiferromagnetic", "kind_of_order_is_decided_in_this_method": true, "net_moment_μB_per_formula_unit": 0.0, "site_moments_μB": {"Mn": [4.25, -4.25], "S3": [0.04, -0.04], "S5": [0.03, -0.03]}, "list_of_orders": [{"order": "the ground state's order (spins opposed in all of the Mn–Mn pairs at 5.68 Å and 2/3 at 9.86 Å)", "energy_meV_per_magnetic_atom": -1.7}, {"order": "spins opposed in all of the Mn–Mn pairs at 5.68 Å and none at 9.86 Å", "energy_meV_per_magnetic_atom": -1.5}, {"order": "spins opposed in none of the Mn–Mn pairs at 5.68 Å and 2/3 at 9.86 Å", "energy_meV_per_magnetic_atom": -0.3}, {"order": "parallel spins", "energy_meV_per_magnetic_atom": 0}]}, "ground_state": {"method": "r²SCAN", "program": "dft", "energy_above_hull_meV_per_atom": 0}, "notes_on_the_results": {"notes": ["By their coarse meshes of k-points, the list's energies can be several meV off.", "Spins are opposed in all of the Mn–Mn pairs at 5.68 Å. The spins form alternating (011) layers, 4.7 Å apart.", "This is the lowest state found from four collinear starts. The list's distances and energies, per Mn, are from rougher runs with fewer k-points, on the structure relaxed from parallel spins. With the full k-points, and relaxed only where that promised a gain, this state lies 1.7 meV per Mn below parallel spins. Relaxing this order promised next to no gain, so its structure is the one to which the parallel start relaxed.", "Without a U, the gap in r²SCAN of a compound with moments on an open d shell can be several times too narrow."]}}